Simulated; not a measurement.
{"formula": "Li2In2SiS6", "space_group": "Cc", "property": "relaxed structure and ground state", "method": {"name": "PBE+D3", "program": "dft", "in_general": "The crystal is relaxed with density functional theory in a plane-wave PAW code, using PBE+D3, with spin. That is PBE, a GGA functional, with the D3(BJ) correction for dispersion forces. DFT starts from a learned potential's guess (PET-MAD or PET-OMat) where that lies near the starting structure, and from the starting structure too where the guess goes far. A few collinear magnetic orders are tried wherever a moment survives, and the relaxation keeps the starting symmetry unless such an order lowers it. All this is at 0 K, for perfectly ordered crystals, without zero-point energy, spin–orbit coupling or a Hubbard U."}, "structure": {"cell": {"a": 12.033, "b": 6.908, "c": 12.036, "beta": 110.55}, "sites": [["Li", "4a", 0, 0.1049, 0], ["Li", "4a", 0.2111, 0.3035, 0.6618], ["In", "4a", 0.0251, 0.3952, 0.3125], ["In", "4a", 0.3436, 0.0736, 0.0074], ["Si", "4a", 0.2766, 0.2347, 0.2505], ["S", "4a", 0.0203, 0.2484, 0.4983], ["S", "4a", 0.1976, 0.2693, 0.0639], ["S", "4a", 0.2054, 0.019, 0.7979], ["S", "4a", 0.2328, 0.4809, 0.3325], ["S", "4a", 0.3947, 0.2381, 0.6191], ["S", "4a", 0.4636, 0.2471, 0.3027]], "relaxed_in": "PBE+D3", "starting_structure": "a measured one from the Crystallography Open Database", "before_relaxation": {"space_group": "Cc", "cell": {"a": 12.074, "b": 7.022, "c": 12.08, "beta": 110.06}, "sites": [["Li", "4a", 0, 0.0979, 0], ["Li", "4a", 0.2106, 0.3069, 0.6538], ["In", "4a", 0.0235, 0.402, 0.3089], ["In", "4a", 0.3443, 0.0703, 0.0039], ["Si", "4a", 0.2761, 0.2326, 0.2491], ["S", "4a", 0.0171, 0.2553, 0.4912], ["S", "4a", 0.2023, 0.2611, 0.0637], ["S", "4a", 0.2066, 0.0141, 0.7994], ["S", "4a", 0.2287, 0.4776, 0.3252], ["S", "4a", 0.397, 0.2287, 0.6183], ["S", "4a", 0.4616, 0.2431, 0.3035]]}}, "values": {"volume_Å3_per_atom": 21.29, "density_g_per_cm3": 3.29, "formation_energy_eV_per_atom": -0.914, "band_gap_eV": 2.11, "least_direct_gap_eV": 2.11, "magnetic_order": "none"}, "measured": ["Measured at an unlisted temperature: a = 12.074 Å, b = 7.022 Å, c = 12.080 Å and β = 110.06° (Yin et al., Inorganic Chemistry, 2012; COD 4329223). The relaxed volume is 2.6% smaller. In the measured cell, the relaxed fractional coordinates put every atom within 0.09 Å of its measured place."], "notes_on_the_results": {"notes": ["Relaxed Li₂In₂SiS₆: space group Cc, 22 atoms in the primitive cell, 21.29 Å³ per atom, 3.29 g/cm³", "Neighbours: Li1 and Li2 have 5 S (4 at 2.45 to 2.57 and 1 at 3.16 to 3.19 Å) [more S from 3.67 Å]. In1 and In2 have 4 S at 2.47 to 2.53 Å [InS₄, with angles of 92 to 119°]. Si has 4 S (1 at 2.11 and 3 at 2.12 Å) [SiS₄ tetrahedron, angles 104 to 116°]. S1 has 2 Li at 2.45 and 2.47 Å and 2 In at 2.47 and 2.49 Å. S2 and S4 have 1 Si at 2.12 Å, 1 In at 2.49 to 2.50 Å and 2 Li (1 at 2.48 to 2.50 and 1 at 3.16 to 3.19 Å). S3 and S6 have 1 Si at 2.11 to 2.12 Å, 1 In at 2.51 to 2.53 Å and 1 Li at 2.48 to 2.57 Å. S5 has 2 Li at 2.47 and 2.48 Å and 2 In at 2.48 and 2.50 Å. The shortest Li–Si distance is 3.37 Å, In–Si 3.48 Å, In–In 3.73 Å, Li–In 3.76 Å and Li–Li 3.84 Å.", "DFT ends in this structure both from the starting structure and from a learned potential's guess.", "Formation energy: −0.914 eV per atom, from bcc Li (space group Im-3m), fcc In (space group Fm-3m, not its usual form), Si (space group Fd-3m) and orthorhombic S₈ (space group Fddd).", "Magnetism: no moments survive from a start with parallel spins.", "Band gap (PBE+D3): 2.11 eV, direct, at Γ."]}, "run_times": {"this_calculation": ["The learned potential PET-MAD, first guess at the structure, which DFT may not use (22 atoms): 13 s on 4 vCPUs (AMD EPYC).", "PBE+D3 single point, 2 runs (22 atoms, 24 k-points, spin-polarised): 52 s each on 4 vCPUs (Intel Xeon).", "PBE+D3 single point (22 atoms, 98 k-points): 22 s on 16 vCPUs (Intel Xeon).", "PBE+D3 relaxation (22 atoms, 24 k-points, 7 steps): 9 s on 16 vCPUs (AMD EPYC).", "PBE+D3 relaxation (22 atoms, 15 k-points, 6 steps): 22 s on 4 vCPUs (Intel Xeon).", "PBE+D3 single point with band energies (22 atoms, 24 k-points, bands at 54 k-points): 10 s on 16 vCPUs (AMD EPYC).", "PBE+D3 single point with band energies (22 atoms, 24 k-points, bands at 5 k-points): 15 s on 4 vCPUs (Intel Xeon).", "s-dftd3, D3 dispersion energies at several volumes (22 atoms): 1 s on 4 vCPUs (AMD EPYC).", "Together these used 21 vCPU-minutes."]}}